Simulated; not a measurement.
{"formula": "SiC", "space_group": "F-43m", "property": "point defect", "of": {"defect": "F on C's site"}, "method": {"name": "DD-RSH-CAM supercell at one k-point, with the atoms relaxed from where r²SCAN left them after a search in PBEsol, and corrected for its size, with r²SCAN's changes of energy in a larger supercell of 144 atoms", "program": "VASP 6.6.1, with our DFT code for the band gap and the permittivities, and pydefect 0.10.1 for the correction", "known_error": "This sort of defect wasn't checked systematically, but donors' levels deeper than 0.1 eV were 0.4 eV from measured ones on average, and anion vacancies' 0.2 eV; those tests had no larger supercell and no relaxation in the hybrid. This method failed a later check on impurities of many sorts, though it would have passed without the cases in Ge. It missed 6 of 24 measured levels, and we allowed at most a fifth. With each missed one put at a band edge, it was off by 19% of the gap on average, and a guess of mid-gap by 28%. That leaves out 82 more, which it hadn't settled or hadn't been run for. Of the 17 in hosts other than Ge it missed 3, and was off by 14%, against that guess's 25%."}, "notes": ["Charges from +3 to +1 were calculated, in a supercell of 72 atoms whose images lie 9.7 Å apart. There, at one mean-value k-point, away from Γ, VASP relaxed nine defect structures with PBEsol, and then, with r²SCAN, the best at each charge that the defect held. A relaxation stops, often at its first step in the second functional, once it is predicted to gain under 4 meV more in the first or 8 meV in the second, and that gain is counted. One that runs out of steps may have up to 50 meV left. The size correction (after Kumagai and Oba) uses a static permittivity of 9.8.", "Only the nearest neighbours are listed, so longer bonds may be left out.", "A shallow level's depth isn't the hybrid's own, since the model takes its mass and permittivity from the study in r²SCAN.", "The remaining notes are on the crystal's structure and ground state.", "The gap in r²SCAN is typically 20 to 30% too narrow, by our tests."], "caution": "Some of these results are doubtful; see the notes after them.", "values": {"host_band_gap_eV": 2.46, "stable_charges": [3, 2, 1, 0], "further_charges_may_be_stable": true, "transition_levels": [{"charges": "+3/+2", "above_valence_band_eV": 1.14, "below_conduction_band_eV": 1.31}, {"charges": "+2/+1", "above_valence_band_eV": 1.61, "below_conduction_band_eV": 0.85}, {"charges": "+1/0", "above_valence_band_eV": 2.41, "below_conduction_band_eV": 0.04, "kind": "shallow donor"}], "capture_of_a_carrier": {"charge_before": 3, "captures": "electron", "zero_phonon_line_eV": 1.31, "relaxation_energy_eV": 0.23, "mean_phonon_energy_meV": 46, "huang_rhys_factor": 5.1, "classical_barrier_to_nonradiative_capture_eV": 1.24, "emission_peak_if_radiative_eV": 1.08, "emission_width_at_300_K_eV": 0.29}}, "structure": {"cell": {"a": 4.356}, "sites": [["Si", "4a", 0, 0, 0], ["C", "4c", 0.25, 0.25, 0.25]], "relaxed_in": "r²SCAN", "starting_structure": "a measured one from the Crystallography Open Database"}, "ground_state": {"method": "r²SCAN", "program": "our DFT code", "energy_above_hull_meV_per_atom": 0, "magnetic_order": "none"}, "notes_on_the_results": {"notes": ["VASP then relaxed the perfect cell and three of the defect's structures in DD-RSH-CAM, on the same lattice. The perfect cell's atoms hardly moved. The valence-band top is the perfect cell's highest level, moved by r²SCAN's step from its k-point to the true top, and the gap of 2.5 eV is DD-RSH-CAM's by our DFT code. DD-RSH-CAM's share of exact exchange falls from 100% at short range to 15% at long range, which is the inverse of the crystal's electronic permittivity, and is half way between at 0.3 Å.", "With r²SCAN, VASP also relaxed the states that are stable or nearly so in a larger supercell, of 144 atoms whose images lie 12.7 Å apart, and corrected them likewise. That changed their energies by −0.08 eV at +3, +0.03 eV at +2 and +0.10 eV at +1. DD-RSH-CAM wasn't run in that cell, and its energies at those charges are given the same changes. A still larger cell might move a level by up to as much again, either way.", "As the Fermi level rises through the gap, the defect's charge goes from +3 to +2, then +1, then 0. (+3/+2) lies 1.14 eV above the valence-band top and 1.31 eV below the conduction-band bottom. (+2/+1) lies 1.61 eV above the valence-band top and 0.85 eV below the conduction-band bottom. (+1/0) is shallow: no supercell had that charge, and a hydrogen-like model with a calculated band mass of 0.29 free-electron masses binds it by roughly 0.042 eV. No negative state was found to be stable in the gap.", "Counting from the valence-band top, the study from r²SCAN's energies, in HSE06's gap of 2.2 eV, has (+3/+2) at 1.15 eV; (+2/+1) at 1.63 eV; (+1/0) shallow, about 0.042 eV from the conduction-band bottom by a hydrogen-like model. That puts (+3/+2) 1.08 eV and (+2/+1) 0.60 eV below HSE06's conduction-band bottom.", "At a charge of +3, it has 4 Si at 2.12 to 2.27 Å, where C had 4 Si at 1.89 Å. At a charge of +2, with one unpaired electron and 49% of the atoms' spin on three Si, it has 2 Si at 1.82 to 2.13 Å, where C had 4 Si at 1.89 Å (of which 2 Si are now 2.37 to 2.49 Å away), and lies 0.3 Å off the site. At a charge of +1, it has 1 Si at 1.71 Å, where C had 4 Si at 1.89 Å (of which 3 Si are now 2.33 to 2.43 Å away), and lies 0.4 Å off the site.", "The defect's own relaxation in DD-RSH-CAM gained 0.00 eV at +3, 0.06 eV at +2 and 0.15 eV at +1.", "At a charge of +3 the defect can capture an electron from the conduction-band bottom, which frees 1.31 eV. The atoms then move, by 1.6 amu^½ Å in mass-weighted distance, and give 0.23 eV to phonons, so the emission peaks at 1.08 eV. Of that relaxation, 0.11 eV is the correction for the cell's size, mostly for the ions' polarisation beyond it. The motion and its forces are only those within the cell. By the forces that set off that motion, the phonons' mean energy is 46 meV, and so the Huang–Rhys factor is 5.1. That makes the band 0.25 eV wide at half its height in the cold, and 0.29 eV at 300 K. The two states' parabolas cross 1.2 eV up, which is the classical barrier to capture without light. Any error in DD-RSH-CAM's gap passes into these energies. Stiff modes rule the phonons' mean energy, so the Huang–Rhys factor is a lower bound. This hybrid's light wasn't checked against measurement.", "No run was made at a charge of 0, so a deeper state there isn't ruled out. No run was made at a negative charge, since the search stops where PBEsol shows no level of the defect's own for more electrons, so such a state isn't ruled out.", "The functionals r²SCAN, HSE06 and DD-RSH-CAM agree that this defect can turn positive (a donor level), and that it is stable at a charge of +3, +2, +1 and 0. A level counts here however deep it is, and needn't dope the crystal. Further charges may be stable in each. Of the levels that can be compared, (+2/+1) differs most: r²SCAN, HSE06 and DD-RSH-CAM put it 73%, 70% and 65% of the way up their gaps, and differ by 8% of the gap. These results aren't independent: each hybrid starts from r²SCAN's structures and spins and tries no other charge, and r²SCAN takes HSE06's band edges.", "Across a series of dopants on C's site in this crystal, r²SCAN, HSE06 and DD-RSH-CAM only partly agree on the trend of the levels that all three give as values. Among 7 dopants, 14 pairs of those levels have the same charges and lie at least 5% of the gap apart in some functional, and all three put 10 of these pairs in the same order. That leaves out any level that one of them doesn't settle, on which they may agree less. On whether a dopant can turn positive, negative, both or neither anywhere in the gap, they agree for 7 of the 7 whose stable charges all three give."]}, "run_times": {"this_property": ["Our DFT code, r²SCAN DFPT permittivity and Born charges with their ground state (2 atoms, 432 k-points, further k-points of its own for the field's response): 5 s on 4 vCPUs (Intel Xeon Platinum 8488C).", "Our DFT code, RPA@r²SCAN dielectric matrix at one q-point with its ground state (2 atoms, 16 k-points, 186 empty bands, 150 eV screening cutoff): 2 s on 4 vCPUs (Intel Xeon).", "Our DFT code, DD-RSH-CAM single point (2 atoms, 432 k-points): 3 s on 16 vCPUs (AMD EPYC).", "Our DFT code, DD-RSH-CAM's screened stand-in single point with band energies (2 atoms, 432 k-points, bands at 1 k-point): 5 s on 16 vCPUs (AMD EPYC).", "Our DFT code, r²SCAN single point (2 atoms, 432 k-points): 3 s on 4 vCPUs (AMD EPYC).", "Our DFT code, HSE06 single point with band energies (2 atoms, 432 k-points, bands at 1 k-point): 4 s on 16 vCPUs (AMD EPYC).", "Our DFT code, r²SCAN single point with band energies (2 atoms, 10×10×10 k-mesh, bands at 4 k-points): 3 s on 4 vCPUs (AMD EPYC).", "Our DFT code, r²SCAN DFPT Γ-point phonons, permittivity and Born charges with their ground state (2 atoms, 432 k-points, further k-points of its own for the field's response): 5 s on 4 vCPUs (AMD EPYC).", "pydefect, finite-size charge corrections, 20 runs: 2 to 3 s each on 4 vCPUs (AMD EPYC), summing to 50 s.", "Its runs, timed or not, include those on the perfect crystal, and the semilocal search for the defect's structures."]}}